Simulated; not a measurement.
{"formula": "NaSb3O4Br2", "space_group": "Amm2", "property": "refractive index and optical absorption", "method": {"name": "r²SCAN by independent particles, moved to HSE06's gap, without excitons, local fields, phonons or spin–orbit coupling", "program": "dft", "known_error": "In our tests on 54 crystals with direct gaps over 1.2 eV, it missed the refractive index measured below the gap by 3% on average, while Abbe numbers were about a quarter too high, and absorption near the edge was often only half the measured."}, "notes": ["If p, d or f levels of Sb form a band edge, spin–orbit coupling mixes them, which can brighten a weak or forbidden transition, though not one that parity forbids.", "The onsets share the error of HSE06's gap. In our tests on 31 oxides and halides of Zn, Cd, Ga, In, Ge, Sn or Sb, HSE06's gap was nearly always narrower than the measured one, by 0.55 eV on average.", "Coordinates of k are in the reciprocal axes of the conventional cell.", "The remaining notes are on the crystal's structure and ground state.", "The gap in r²SCAN is typically 20 to 30% too narrow, by our tests."], "caution": "Some of these results are doubtful; see the notes after them.", "values": {"refractive_index_at_long_wavelengths": 2.3, "electronic_permittivity": 5.3, "refractive_index_at_589_nm": 2.42, "refractive_index_at_589_nm_by_polarisation": {"along a": 2.47, "along b": 2.48, "along c": 2.31}, "birefringence_at_long_wavelengths": 0.148, "birefringence_at_589_nm": 0.168, "abbe_number": null, "onset_of_direct_absorption_at_1_per_μm_eV": 3.46, "onset_above_band_gap_eV": 1.02, "onset_of_direct_absorption_at_10_per_μm_eV": 3.69, "direct_absorption_at_589_nm_per_μm": 0, "efficiency_of_an_ideal_solar_cell_0.5_μm_thick_by_direct_absorption_percent": 0.9}, "structure": {"cell": {"a": 5.384, "b": 5.396, "c": 12.501}, "sites": [["Na", "2a", 0, 0, 0], ["Sb", "2a", 0, 0, 0.3036], ["Sb", "2b", 0.5, 0, 0.4723], ["Sb", "2b", 0.5, 0, 0.8029], ["O", "8f", 0.2599, 0.2391, 0.3843], ["Br", "2a", 0, 0, 0.6381], ["Br", "2b", 0.5, 0, 0.1273]], "relaxed_in": "r²SCAN", "starting_structure": "a calculated one, made by putting other elements into a structure from the Materials Project or the Crystallography Open Database and relaxing it with the learned potential PET-OMat"}, "ground_state": {"method": "r²SCAN", "program": "dft", "energy_above_hull_meV_per_atom": 30, "magnetic_order": "none"}, "notes_on_the_results": {"notes": ["Every transition is moved up by 0.52 eV, which makes the least direct gap 3.46 eV, as in HSE06. The band gap in HSE06 is 2.44 eV, and without phonons nothing is absorbed between the two.", "The transition across r²SCAN's least direct gap, at a point near k = (0, 0.17, 1), is weak: its Kane energy 2|p|²/m is 0.28 eV, as a mean over polarisations (0.00 along a, 0.05 along b and 0.78 along c). The first transition at that point whose mean Kane energy is 1 eV or more lies 0.42 eV higher.", "The polarisations' onsets lie close together: their spread, from where one reaches 1 per μm to where all do, is 0.02 eV.", "Up to 10 eV, the mean ε₂, smoothed by 0.1 eV, has peaks of 5.2 at 4.4 eV and 9.0 at 6.2 eV.", "The mean index rises by 0.1013 from 656 to 486 nm, for an Abbe number of 14.0, which doesn't count, since with phonons the crystal would absorb some of that light across its indirect gap.", "Sunlight (AM1.5G) offers 6.9 mA/cm² above the band gap of 2.44 eV, of which a film 500 nm thick on a mirror, with no reflection at its front, absorbs 0.5 by direct transitions. With only the radiative loss of a perfect absorber with that gap, a film's efficiency would be 0.9%. With so indirect a gap a real film also absorbs with a phonon's help, as silicon does, and could be far more efficient.", "Spin–orbit coupling, which is left out, narrows the band gap by 0.06 eV, but hardly changes the least direct one."]}, "run_times": {"this_property": ["HSE06 single point with band energies (10 atoms, 75 k-points, bands at 8 k-points): 20 s on 16 vCPUs (AMD EPYC).", "r²SCAN single point with independent-particle optics (10 atoms, 120 k-points, 60-point k-mesh for the optics, 83 bands, k·p interpolation between the k-points): 45 s on 4 vCPUs (Intel Xeon).", "r²SCAN single point with independent-particle optics (10 atoms, 120 k-points, 1 k-point for the optics, 18 empty bands): 25 s on 4 vCPUs (Intel Xeon).", "Together these used 10 vCPU-minutes."]}}